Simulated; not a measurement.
{"step": "cyclo[CCH2CH2CH(O)CHCH2CH2CH]* → cyclo[CCH(O)CH2CH2CCHCH2CH2]* + H*", "face": "Rh(111)", "about": "Part of a network of reactions for the thermal atomic layer deposition of Rh on itself. The slab was cut from the crystal at rev-vdW-DF2's lattice (a = 3.811 Å), and is 6.6 Å thick, with its lowest 50% of atoms held. In rev-vdW-DF2's tests of this slab with Cl, CO and an adatom, a finer k-mesh than the energies' moved an energy of adsorption by up to 0.01 eV (0.6%), a wider cell (where the site was the same) by 0.04 eV (2.1%), and more held layers by 0.06 eV (3.0%), where the percentages are of those energies' mean size. The clean slab has no moment in rev-vdW-DF2, but r²SCAN+rVV10 has a magnetic state that is 3 meV an atom lower, which isn't used.", "method": "Plane-wave PAW DFT in our DFT code. rev-vdW-DF2 made the structures and vibrations, from starts that learned potentials proposed, and r²SCAN+rVV10, optB88-vdW and RPBE are single points on those structures. optB88-vdW is close kin to rev-vdW-DF2, so their agreement shows little, and RPBE has no dispersion, so it binds large fragments too weakly. A star marks what is adsorbed. Each fragment is alone in its cell on a clean face, where a film that grows is crowded and rough. Energies are electronic, with no zero-point energy unless they say so. The slab is Rh64, with its lowest 32 atoms held, in a cell of 1.01 nm² by 25 Å, with a dipole correction. Its k-mesh is 2×2 shifted for structures and 3×3 shifted for energies, which are extrapolated from a Gaussian smearing of 0.2 eV. Each energy had a search for lower electronic states. rev-vdW-DF2's also tested for a magnet, and the other methods have spin only where it found one. Wavenumbers are with the slab held still, so by the reduced mass the stretch of a bond to one of its atoms is too low, by up to about half where that atom is much the lighter. Reactants and products are each at their lowest found, and apart, from runs that aren't among those timed here. Atoms count as bonded within 1.22 times the sum of their covalent radii plus 0.1 Å, and hollows of different stacking aren't told apart.", "search": "The learned potential PET-MAD began 18 scans and 40 guesses with the bonds half made, and refined the lowest, which it also tried at 24 other places. Another learned potential climbed from 32 copies of the lowest tops. DFT tried 1 of the lowest paths, and a lower one may exist. Moves between sites and conformers are taken to be faster than the step. One calculator jumped between all these structures, which is the likely cause of any warning on its trajectory's energy.", "known_errors": ["Against 15 barriers of small molecules on Ru, Rh, Ir and NiAl, derived from measurements (three are those of functionals that match molecular beams, one of them RPBE), the mean absolute error was 0.41 eV (46% of the mean size) in rev-vdW-DF2, 0.50 (55%) in r²SCAN+rVV10, 0.35 (39%) in optB88-vdW and 0.16 (18%) in RPBE. On average rev-vdW-DF2 put the 7 from the gas 0.56 eV (77%) too low, the 5 splittings on the surface 0.29 eV (31%) too low and the 3 recombinations 0.28 eV (22%) too high. In rev-vdW-DF2, 29 differences between them of over 0.2 eV (0.87 on average) were 58% off, and 86% had the right sign. So rev-vdW-DF2 missed our pass mark (0.2 eV and 25%, with differences under 50% off and 85% right in sign). RPBE met it. Trends between faces are barely tested. No measured case had a halogen, a precursor or a large ligand, or was on Mo or a silicide.", "A random 162 steps were searched again on PET-MAD alone, about three times as hard and from another seed. In rev-vdW-DF2 its top was over 0.1 eV lower (about 14% of a typical barrier) in 24, and that much higher in 11. Only 10 of the lower ones were converged saddles that lead to the products, and those were at most 0.5 eV lower.", "As a test of the program alone, VASP made r²SCAN+rVV10 single points on the same structures for 1099 steps of smaller fragments without spin. Its barriers differed from our DFT code's by a mean 0.004 eV (0.6% of their mean size), and by at most 0.03."], "outcome": "The top is a saddle that was converged on DFT's forces, with a negative curvature along its mode. DFT relaxations from its two sides gave the structures before and after it. Those could stop at 0.05 eV/Å, so either may be a shelf and no true minimum.", "top_above_the_reactants_eV": {"rev-vdW-DF2": 0.18, "r²SCAN+rVV10": 0.16, "optB88-vdW": 0.23, "RPBE": 0.26, "range": "0.10 eV, 48% of their mean size (0.07 eV without RPBE)"}, "reaction_energy_eV": {"rev-vdW-DF2": -0.41, "r²SCAN+rVV10": -0.46, "optB88-vdW": -0.34, "RPBE": -0.31, "range": "0.15 eV, 39% of their mean size (0.12 eV without RPBE)", "signs": "agree"}, "rates": {"about": "By transition-state theory, at kT/h over the highest in free energy of the top and the two sides, with no tunnelling, diffusion or count of equivalent paths. Where two fragments meet, a constant is per site, and is to be multiplied by both coverages. The adsorbate's atoms vibrate harmonically on a rigid slab, with imaginary modes and those under 50 cm⁻¹ raised to that, which understates the entropy of what is loosely bound.", "°C": [200, 300, 400], "forward": {"rev-vdW-DF2_zero_point_change_to_the_top_eV": -0.11, "rev-vdW-DF2_prefactor_over_the_top_at_300_°C_per_s": "6.7e+12", "log10_rate_constant_per_s": {"rev-vdW-DF2": [12.0, 12.2, 12.4], "r²SCAN+rVV10": [12.2, 12.3, 12.5], "optB88-vdW": [11.5, 11.8, 12.0], "RPBE": [11.2, 11.5, 11.8], "range": [1.0, 0.8, 0.7], "range_without_RPBE": [0.7, 0.5, 0.5]}}, "backward": {"rev-vdW-DF2_zero_point_change_to_the_top_eV": 0.01, "rev-vdW-DF2_prefactor_over_the_top_at_300_°C_per_s": "1.1e+13", "log10_rate_constant_per_s": {"rev-vdW-DF2": [6.6, 7.8, 8.6], "r²SCAN+rVV10": [6.2, 7.5, 8.3], "optB88-vdW": [6.8, 7.9, 8.7], "RPBE": [6.9, 8.0, 8.8], "range": [0.7, 0.5, 0.5], "range_without_RPBE": [0.6, 0.4, 0.4]}}}, "in_rev-vdW-DF2": {"apart": {"cyclo[CCH2CH2CH(O)CHCH2CH2CH]*": "O to 1 Rh; C to 2 Rh (×2); H to 1 Rh; C to 1 Rh", "H*": "H to 3 Rh", "cyclo[CCH(O)CH2CH2CCHCH2CH2]*": "O to 1 Rh; C to 2 Rh (×2); H to 1 Rh; C to 1 Rh"}, "along_the_path": {"before": {"eV_against_the_top_on_the_structures_mesh": -0.18, "parting_C4–H5_Å": 1.18, "bonded": "O to 1 Rh; C to 2 Rh (×2); H to 1 Rh; C to 1 Rh"}, "top": {"eV_against_the_top_on_the_structures_mesh": 0.0, "parting_C4–H5_Å": 1.55, "bonded": "O to 1 Rh; C to 2 Rh (×2); H to 1 Rh; C to 1 Rh"}, "after": {"eV_against_the_top_on_the_structures_mesh": -0.65, "parting_C4–H5_Å": 2.98, "bonded": "O to 1 Rh; C to 2 Rh (×2); H to 3 Rh; H to 1 Rh; C to 1 Rh"}}, "at_the_top": {"bonds_to_the_slab_Å": {"O1–Rh(s)": [1.97], "C4–Rh(s)": [2.1, 2.16], "H5–Rh(s)": [1.61], "C12–Rh(s)": [2.12], "C14–Rh(s)": [2.03, 2.08]}, "own_bonds_Å": {"O1–C2": 1.41, "C2–C4": 1.53, "C4–C6": 1.53, "C6–C9": 1.54, "C9–C12": 1.53, "C12–C14": 1.47, "C14–C15": 1.51, "C2–C18": 1.54, "C15–C18": 1.54}, "bader_charge_e": -0.66, "bader_charges_e": {"O1": -0.94, "C2": 0.54, "C4": -0.19, "C6": 0.01, "C9": 0.04, "C12": -0.08, "C14": -0.19, "C15": 0.04, "C18": 0.04}, "work_function_eV": {"clean": 5.43, "with_it": 4.32}, "d_band_centre_of_the_bonded_atoms_when_clean_eV": -1.77, "largest_move_of_a_slab_atom_Å": 0.18, "wavenumbers_cm-1": "729i 106 119 164 193 216 261 267 311 348 359 399 446 460 501 537 567 615 638 685 771 798 809 836 864 894 922 945 985 992 1023 1050 1068 1113 1132 1150 1162 1190 1215 1232 1244 1261 1265 1307 1312 1387 1405 1426 1440 1931 2571 2708 2775 2874 2889 2902 2903 2956 2959 2995", "structure_Å": "O1 0.00 0.00 2.02; C2 0.99 -0.73 2.71; H3 1.44 -0.03 3.46; C4 2.12 -1.24 1.82; H5 2.87 0.12 1.74; C6 3.22 -2.00 2.57; H7 4.18 -1.97 1.97; H8 3.51 -1.41 3.47; C9 2.96 -3.46 2.98; H10 3.93 -3.98 3.04; H11 2.53 -3.49 4.00; C12 2.02 -4.26 2.07; H13 1.88 -5.28 2.48; C14 0.75 -3.61 1.68; C15 -0.22 -3.03 2.69; H16 -0.56 -3.84 3.37; H17 -1.15 -2.69 2.17; C18 0.32 -1.86 3.53; H19 -0.52 -1.40 4.07; H20 1.03 -2.21 4.29; Rh(s) -0.02 0.03 0.06; Rh(s) 2.71 -0.01 0.14; Rh(s) 1.36 -2.31 0.18; Rh(s) 2.73 -4.67 0.12; Rh(s) 0.01 -4.62 0.09"}}, "run_times": ["a search for a fragment's poses with the learned potential PET-MAD (84 atoms): 684 s on 16 vCPUs (AMD EPYC).", "a search for a step's saddles with the learned potential PET-MAD (84 atoms): 912 s on 16 vCPUs (Intel Xeon).", "rev-vdW-DF2 search for a saddle and its ends in our DFT code, with the learned potential PET-MAD choosing the steps (84 atoms): 438 s on 16 vCPUs (AMD EPYC).", "rev-vdW-DF2 relaxation of a slab in our DFT code (64 atoms): 27 s on 16 vCPUs (AMD EPYC).", "rev-vdW-DF2 single point on a slab in our DFT code, with a search for lower electronic states, 3 runs (64 to 84 atoms): 18 to 804 s each on 16 vCPUs (AMD EPYC, Intel Xeon).", "r²SCAN+rVV10 single point on a slab in our DFT code, with a search for lower electronic states, 2 runs (64 to 84 atoms): 101 to 234 s each on 16 vCPUs (AMD EPYC, Intel Xeon).", "optB88-vdW single point on a slab in our DFT code, with a search for lower electronic states, 2 runs (64 to 84 atoms): 40 to 366 s each on 16 vCPUs (AMD EPYC, Intel Xeon).", "RPBE single point on a slab in our DFT code, with a search for lower electronic states, 2 runs (64 to 84 atoms): 29 to 60 s each on 16 vCPUs (AMD EPYC, Intel Xeon).", "searches for saddles and their ends with a learned potential, and not DFT (84 atoms): 6 s on one shared H100.", "rev-vdW-DF2 force constants of an adsorbate by finite differences in our DFT code, 4 runs (84 atoms): 460 to 999 s each on 16 vCPUs (AMD EPYC, Intel Xeon)."]}